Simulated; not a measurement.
{"formula": "AuSn3", "space_group": "I-42m", "property": "relaxed structure and formation energy", "method": {"name": "r²SCAN", "program": "dft", "known_error": "On alloys and other crystals with few anions or none in our tests, it missed measured formation enthalpies by 0.05 eV per atom and volumes by 1.5% on average. Its competing phases and elements may have used any of our builds. Put on one zero, their energies agreed within 0.13 meV per atom in nine of ten, but about one magnetic run in fifty ended in another state."}, "notes": ["The values with spin–orbit coupling rest on a further run, with no atom moved. All the others leave it out.", "The hull is built from a list of measured and predicted phases of these elements, in the same method. Most of those were relaxed by a learned potential and then loosely by DFT, which in a few left the potential's cell as it was.", "In our tests the cohesive energies of 22 transition metals missed by 0.4 eV per atom on average, and a compound carries its elements' errors in proportion.", "The states at the Fermi level are averaged over about 0.1 eV.", "A label such as Sn1 counts that element's sites, in the structure's order.", "The formation energy is relative to fcc Au and grey Sn.", "r²SCAN puts grey tin, the reference for Sn, about 0.1 eV per atom too far below white tin, the metal (against the real difference in Mehl et al., arXiv:2010.07168). So a metal's formation energy can be about 0.1 eV too high for each Sn atom, as our fit to measured intermetallics also finds, with a wide scatter. That changes its energy above the hull only where elemental Sn is a competing phase."], "caution": "Some of these results are doubtful; see the notes after them.", "values": {"formation_energy_eV_per_atom": 0.049, "energy_above_hull_meV_per_atom": 121, "cohesive_energy_eV_per_atom": 3.25, "band_gap_eV": 0.0, "states_at_fermi_level_per_eV_per_atom": 0.41, "unenhanced_sommerfeld_coefficient_mJ_per_K2_per_mol_of_atoms": 0.96, "density_g_per_cm3": 9.22, "volume_Å3_per_atom": 24.9, "magnetic_order": "none", "formation_energy_with_spin_orbit_eV_per_atom": 0.044, "band_gap_with_spin_orbit_eV": 0.0, "states_at_fermi_level_with_spin_orbit_per_eV_per_atom": 0.41, "dimensions_of_bonding": 3, "is_polar": false, "nearest_neighbours_Å": {"Au–Sn": 2.82}, "neighbours": {"Au": "8 Sn at 2.82 to 3.03 Å [distorted square antiprism]", "Sn1": "4 Au (2 at 2.94 and 2 at 2.96 Å) and 11 Sn at 3.29 to 3.78 Å", "Sn2": "2 Au at 3.03 Å and 7 Sn at 3.06 to 3.61 Å", "Sn3": "2 Au at 2.82 Å and 6 Sn at 3.03 to 3.51 Å"}, "lowest_mixture_of_other_formulas": [{"formula": "Au2Sn3", "space_group": "Pnma", "share_of_atoms": 0.625, "formation_energy_eV_per_atom": -0.115, "structure_is_from": "our own calculations"}, {"formula": "Sn", "share_of_atoms": 0.375}], "energy_above_that_mixture_meV_per_atom": 121}, "structure": {"cell": {"a": 11.816, "c": 5.708}, "sites": [["Au", "8f", 0.2939, 0, 0], ["Sn", "8g", 0.3607, 0, 0.5], ["Sn", "8i", 0.0921, 0.0921, 0.267], ["Sn", "8i", 0.2199, 0.2199, 0.8831]], "relaxed_in": "r²SCAN", "before_relaxation": {"source": "a calculated one from the Alexandria database", "space_group": "I-42m", "cell": {"a": 11.831, "c": 5.746}, "sites": [["Au", "8f", 0.2922, 0, 0], ["Sn", "8g", 0.3614, 0, 0.5], ["Sn", "8i", 0.0951, 0.0951, 0.2678], ["Sn", "8i", 0.2023, 0.2023, 0.7789]]}}, "notes_on_the_results": {"notes": ["DFT reaches this structure both by itself and after a learned potential has taken the relaxation's first steps. No distortion of lower symmetry was looked for, except any that an order of spins or orbitals brings, so the crystal may be unstable against one.", "The crystal's relaxation moved far from the starting structure.", "Another structure of this formula, one built by analogy in space group I-42m too, lies 2 meV per atom above the crystal, which counts as a tie, and has nearly the same volume.", "No moments survive from a start with parallel spins."]}, "run_times": {"relaxation_and_ground_state": ["The learned potential PET-MAD, first guess at the structure, which DFT may not use (16 atoms): 12 s on 4 vCPUs (Intel Xeon).", "r²SCAN single point, 4 runs (16 atoms): from 25 s to 39 s (both of those: 24 k-points, spin-polarised) on 4 vCPUs (Intel Xeon), summing to 2.2 min.", "r²SCAN single point (16 atoms, 320 k-points): 18 s on 16 vCPUs (Intel Xeon).", "r²SCAN relaxation, 2 runs (16 atoms): 44 s (160 k-points, 8 steps) and 55 s (320 k-points, 5 steps) on 16 vCPUs (Intel Xeon).", "r²SCAN relaxation (16 atoms, 45 k-points, 8 steps): 57 s on 4 vCPUs (Intel Xeon).", "r²SCAN single point with band energies (16 atoms, 160 k-points, bands at 82 k-points): 26 s on 16 vCPUs (AMD EPYC).", "r²SCAN single point with density of states (16 atoms, 45 k-points, 360-point k-mesh for the density of states): 18 s on 16 vCPUs (Intel Xeon).", "r²SCAN+SOC single point with density of states (16 atoms, 45 k-points, 360-point k-mesh for the density of states): 59 s on 16 vCPUs (Intel Xeon).", "Together these used 72 vCPU-minutes."]}}